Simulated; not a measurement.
{"formula": "BiTeCl", "space_group": "P6_3mc", "property": "Raman spectrum", "method": {"name": "harmonic modes at Γ, from force constants by displacements in r²SCAN+rVV10, and Born charges and Raman tensors by perturbation theory in r²SCAN, with Placzek's formula for a powder's areas at 532 nm and 300 K, off resonance", "program": "The DFT code, with our own scripts for the modes, their symmetries and their areas", "known_error": "In our tests on 40 insulators, half of 110 measured Raman lines were met within 1.4%, and nine in ten within 7%; the line of largest area was the one that is measured strongest in 8 of 10 crystals (whose spectra we took from memory), and no efficiency was set against a measured one."}, "notes": ["Strongest means of largest area. Widths aren't calculated, and a narrow line may stand taller.", "Only a few kinds of bond are examined in naming a mode's motion, so it may also stretch others.", "Polar modes are given at their transverse frequencies, with only the Raman area that is scattered within about 15 cm⁻¹ of those. Their longitudinal and oblique waves scatter at other frequencies, and are left out of the lines, the total and the shares.", "The vibrations are calculated without spin–orbit coupling, which can shift them with such heavy atoms.", "Stability away from Γ wasn't calculated.", "The remaining notes are on the crystal's structure and ground state.", "Without spin–orbit coupling, the gap in r²SCAN+rVV10 of a compound of Pb, Bi or Po can be far wider than the real one, as it is in PbTe and Bi₂Te₃.", "With spin–orbit coupling a gap in r²SCAN+rVV10 is usually too narrow, so it needn't be nearer the real one than the gap without."], "caution": "Some of these results are doubtful; see the notes after them.", "structure": {"cell": {"a": 4.257, "c": 12.628}, "sites": [["Bi", "2b", "1/3", "2/3", 0], ["Te", "2b", "1/3", "2/3", 0.3619], ["Cl", "2a", 0, 0, 0.1324]], "relaxed_in": "r²SCAN+rVV10", "starting_structure": "a calculated one from the Materials Project"}, "values": {"lines_allowed_by_symmetry": 7, "strongest_line_cm-1": 103, "strongest_line_percent_of_area": 42, "strongest_line_efficiency_1e-9_per_cm_per_sr": 4900, "total_efficiency_1e-9_per_cm_per_sr": 12000, "lines": [{"frequency_cm-1": 19, "symmetry": "E2", "area_percent_of_strongest": null, "kinetic_energy_and_motion": "Bi 64%, Te 30%"}, {"frequency_cm-1": 91, "symmetry": "E1", "area_percent_of_strongest": 26, "kinetic_energy_and_motion": "Cl 44%, Bi 37%, Te 19%; stretches Bi–Te"}, {"frequency_cm-1": 103, "symmetry": "E2", "area_percent_of_strongest": 100, "kinetic_energy_and_motion": "Cl 37%, Te 31%, Bi 31%; stretches Bi–Te"}, {"frequency_cm-1": 130, "symmetry": "E2", "area_percent_of_strongest": 1, "kinetic_energy_and_motion": "Cl 57%, Te 38%"}, {"frequency_cm-1": 132, "symmetry": "E1", "area_percent_of_strongest": 24, "kinetic_energy_and_motion": "Te 47%, Cl 46%"}, {"frequency_cm-1": 153, "symmetry": "A1", "area_percent_of_strongest": 73, "kinetic_energy_and_motion": "Cl 64%, Te 35%"}, {"frequency_cm-1": 169, "symmetry": "A1", "area_percent_of_strongest": 15, "kinetic_energy_and_motion": "Bi 42%, Te 31%, Cl 27%; stretches Bi–Te"}], "optical_modes_by_where_symmetry_allows_them": {"Raman": "3E2", "Raman and infrared": "2A1 + 2E1", "neither Raman nor infrared": "3B1"}, "mean_electronic_permittivity": 8.31}, "ground_state": {"method": "r²SCAN+rVV10", "program": "dft", "energy_above_hull_meV_per_atom": 0, "magnetic_order": "none"}, "notes_on_the_results": {"notes": ["Its lines under 50 cm⁻¹ aren't counted among the strongest, in the shares or in the efficiencies. They lie close to the laser's own line, and their areas go nearly as the inverse square of an unsure frequency. As calculated, and in percent of the strongest line above 50 cm⁻¹, the area is 4 at 19 cm⁻¹.", "The line at 153 cm⁻¹ is 73% as strong as the strongest, so the calculation's error could make them change places.", "With a least direct gap of only 1.53 eV in r²SCAN+rVV10, the Raman strengths are rough, and in our test a gap of 1.2 eV gave ZnO the wrong strongest line. They grow fast as a gap narrows, so any error in the gap shows in them, and a laser of 2.33 eV that is near the real gap, or above it, gives other strengths, by resonance.", "The lowest frequency is too near zero to tell whether the crystal would distort, since for such a vibration a real one under 20 cm⁻¹ can't be told from an imaginary one."]}, "run_times": {"this_property": ["r²SCAN+rVV10 finite-difference Γ-point phonons with their ground state (6 atoms, 147 k-points): 20 s on 16 vCPUs (AMD EPYC).", "r²SCAN DFPT permittivity and Born charges with their ground state (6 atoms, 147 k-points, further k-points of its own for the field's response): 1.9 min on 4 vCPUs (AMD EPYC).", "r²SCAN DFPT Raman tensors and χ⁽²⁾ with their ground state (6 atoms, 72 k-points, 484-point k-mesh for the density and further k-points of its own for the field's response): 3.6 min on 16 vCPUs (AMD EPYC).", "Together these used 70 vCPU-minutes."]}}